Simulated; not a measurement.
{"formula": "BaHI", "space_group": "P4/nmm", "property": "Seebeck coefficient against doping and temperature", "of": {"carriers": "electrons"}, "method": {"name": "Boltzmann equation at a constant relaxation time, on HSE06's bands with spin–orbit coupling, as our own script fitted them to its levels and r²SCAN's", "program": "The DFT code and BoltzTraP2 26.3.1", "known_error": "In our only tests with gaps over 1 eV in r²SCAN, on three oxides and TiCoSb, whose gaps reach 2.2 eV, it fell short of all 14 measured coefficients, typically by a third."}, "notes": ["BoltzTraP2 interpolated the bands from 105 k-points that symmetry leaves distinct, and misses further points near the edges by about 1 meV.", "Each mass is that of one parabolic band with as many electrons and the same conductivity or Seebeck coefficient.", "The values without an axis are for grains of all orientations side by side.", "While one sign of carrier conducts, the coefficient depends on how the relaxation time changes with energy, and not on its length. The second set of values has scattering in proportion to the density of states, which in doped crystals missed measurements by more, nearly always falling short, and sometimes had the wrong sign.", "Doping only moves the Fermi level in the static crystal's bands, which is crude at 10²¹ per cm³. Phonon drag and polarons are left out, and whether the crystal can be so doped or so heated isn't calculated.", "The remaining notes are on the crystal's structure and ground state.", "The gap in r²SCAN+rVV10 is typically 20 to 30% too narrow, by our tests."], "caution": "Some of these results are doubtful; see the notes after them.", "values": {"net_doping_per_cm3": [1e+18, 1e+19, 1e+20, 1e+21], "seebeck_coefficient_microvolt_per_K": {"300 K": [-401, -211, -67, null], "600 K": [-492, -296, -123, null], "900 K": [-546, -350, -167, null]}, "seebeck_coefficient_with_scattering_by_density_of_states_microvolt_per_K": {"300 K": [-352, -168, -42, null], "600 K": [-442, -248, -84, null], "900 K": [-493, -297, -117, null]}, "seebeck_coefficient_by_axis_microvolt_per_K": {"a": {"300 K": [-401, -211, -68, null], "600 K": [-492, -297, -124, null], "900 K": [-548, -352, -169, null]}, "c": {"300 K": [-400, -209, -64, null], "600 K": [-487, -291, -116, null], "900 K": [-539, -342, -159, null]}}, "conductivity_over_relaxation_time_1e18_per_ohm_m_s": {"300 K": [0.06, 0.6, 5.8, null], "600 K": [0.059, 0.58, 5.7, null], "900 K": [0.057, 0.56, 5.5, null]}, "conductivity_over_relaxation_time_by_axis_1e18_per_ohm_m_s": {"a": {"300 K": [0.073, 0.73, 7.1, null], "600 K": [0.071, 0.71, 7.0, null], "900 K": [0.07, 0.69, 6.8, null]}, "c": {"300 K": [0.035, 0.34, 3.2, null], "600 K": [0.033, 0.33, 3.1, null], "900 K": [0.031, 0.31, 2.9, null]}}, "fermi_level_above_the_conduction_band_bottom_eV": {"300 K": [-0.06, 0.01, 0.15, null], "600 K": [-0.17, -0.04, 0.14, null], "900 K": [-0.3, -0.12, 0.11, null]}, "conductivity_mass_in_electron_masses": {"300 K": [0.47, 0.47, 0.49, null], "600 K": [0.48, 0.48, 0.5, null], "900 K": [0.5, 0.5, 0.51, null]}, "seebeck_mass_in_electron_masses": {"300 K": [0.49, 0.49, 0.49, null], "600 K": [0.49, 0.49, 0.5, null], "900 K": [0.5, 0.5, 0.52, null]}, "highest_power_factor_over_relaxation_time_1e10_W_per_m_K2_s": {"300 K": 3.1, "600 K": 8.6, "900 K": 18}, "doping_at_that_power_factor_per_cm3": {"300 K": 3e+19, "600 K": 9e+19, "900 K": 8e+20}, "seebeck_coefficient_at_that_power_factor_microvolt_per_K": {"300 K": -128, "600 K": -132, "900 K": -73}, "with_a_coefficient_of_at_least_100_microvolt_per_K": {"highest_power_factor_over_relaxation_time_1e10_W_per_m_K2_s": {"900 K": 16}, "doping_at_that_power_factor_per_cm3": {"900 K": 2e+20}, "seebeck_coefficient_at_that_power_factor_microvolt_per_K": {"900 K": -119}}, "gap_of_these_bands_eV": 3.46}, "structure": {"origin_choice": 2, "cell": {"a": 4.713, "c": 7.689}, "sites": [["Ba", "2c", 0.25, 0.25, 0.1731], ["H", "2a", 0.75, 0.25, 0], ["I", "2c", 0.25, 0.25, 0.6591]], "relaxed_in": "r²SCAN+rVV10", "starting_structure": "a measured one from the Crystallography Open Database"}, "ground_state": {"method": "r²SCAN+rVV10", "program": "dft", "energy_above_hull_meV_per_atom": 0, "magnetic_order": "none"}, "notes_on_the_results": {"notes": ["The bands are r²SCAN's, corrected by a fit to HSE06's own levels at 58 k-points. Near the edges the fit misses a point that is left out of it by about 1 meV, on average.", "The bands have a gap of 3.46 eV, against a gap of 3.01 eV in r²SCAN with spin–orbit coupling.", "Within 0.3 eV of their bottom, the conduction bands have minima at Z (one valley). Valleys with a barrier of under 15 meV between them count as one.", "A null Seebeck coefficient at one doping is where the Fermi level would lie over 0.5 eV beyond the gap, which wasn't calculated.", "The highest power factor is sought among the dopings of 10¹⁷ to 10²¹ per cm³ that give the coefficient the carriers' own sign, and leave the Fermi level within 0.5 eV of the gap. At 900 K it is still rising at one of those limits. At 900 K its coefficient is under 100 μV/K in size, so the carriers' own conduction of heat would leave a poor thermoelectric."]}, "run_times": {"this_property": ["r²SCAN single point, 2 runs (6 atoms): 5 s (75 k-points) and 5 s (216 k-points) on 4 vCPUs (AMD EPYC).", "r²SCAN single point with band energies, 3 runs (6 atoms, 75 k-points): from 3 s (bands at 18 k-points) to 5 s (bands at 5 k-points) on 4 vCPUs (AMD EPYC), summing to 13 s.", "r²SCAN+SOC single point with band energies, 2 runs (6 atoms, 75 k-points): 6 s (bands at 32 k-points) and 15 s (bands at 79 k-points) on 16 vCPUs (AMD EPYC).", "r²SCAN+SOC single point with band energies, 3 runs (6 atoms, 75 k-points): from 9 s (bands at 3 k-points) to 12 s (bands at 19 k-points) on 4 vCPUs (AMD EPYC), summing to 31 s.", "Gaussian-process model of a hybrid's correction to the bands, 3 runs: 1 to 2 s each on 4 vCPUs (Intel Xeon), summing to 4 s.", "HSE06+SOC single point with band energies, 2 runs (6 atoms, 32 k-points, light settings): 52 s (bands at 20 k-points) and 61 s (bands at 28 k-points) on 16 vCPUs (AMD EPYC).", "BoltzTraP2, band interpolation and Boltzmann transport (6 atoms, 6 bands, 105 irreducible k-points): 6 s on 4 vCPUs (Intel Xeon).", "BoltzTraP2, band interpolation and search for valleys (6 atoms, 6 bands, 105 irreducible k-points): 2 s on 4 vCPUs (Intel Xeon).", "Together these used 40 vCPU-minutes."]}}